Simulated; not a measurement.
{"series": "Ions by the loss of L from BF3L (L neutral), in the gas", "what_changes": "the ligand L", "about": "These values are gathered from the members' own records, and the series may have further members that aren't given here. A pair of members is compared in the methods that have both. The methods disagree on it if two put it in opposite orders, each by more than any stated margin, and it's otherwise too close to tell if one is within that margin. Signs are counted likewise. A percentage is null where the mean size is within the margin. Agreement between methods doesn't show that they're right.", "quantities": [{"quantity": "the threshold at 0 K of dissociative ionisation, in eV", "methods_and_checks": ["A threshold is the least energy that an electron has to bring for the parts at rest, with no barrier or resonance calculated, and a negative one means that the step gives out energy. Single points in PySCF, in a triple-zeta basis with diffuse functions (quadruple zeta for CCSD(T)), on ωB97X-D3(BJ) structures, with a shared spin–orbit shift and, unless the value is vertical, zero-point energy. A member may never have been made. Each ion has the lowest form that any start reached. Other isomers weren't searched for, and may lie lower. The check that follows covers only the members that are marked as within it. On 16 measured thresholds of dissociative ionisation (of halomethanes, three hydrides and three carbonyls), ωB97M-V is off by a mean of 0.25 eV (2.1%), which passes the limit of 3% that was set beforehand, as do its trends."], "members": [{"member": "e⁻ + BF3(PMe3) → BF3⁺ + PMe3 + 2 e⁻ (L = PMe3, trimethylphosphine)", "note": "ωB97M-V is 0.38 eV from CCSD(T) for this value, so the main value is unsure.", "ωB97M-V": 15.87, "PBE0-D3(BJ)": 15.84, "r²SCAN-D4": 15.58, "B2GP-PLYP-D3(BJ)": 16.12, "CCSD(T)": 16.25}, {"member": "e⁻ + BF3(NH3) → BF3⁺ + NH3 + 2 e⁻ (L = NH3, ammine)", "note": "ωB97M-V is 0.40 eV from CCSD(T) for this value, so the main value is unsure.", "ωB97M-V": 16.05, "PBE0-D3(BJ)": 15.94, "r²SCAN-D4": 15.67, "B2GP-PLYP-D3(BJ)": 16.27, "CCSD(T)": 16.45}, {"member": "e⁻ + BF3(NHMe2) → BF3⁺ + HNMe2 + 2 e⁻ (L = NHMe2, dimethylamine)", "note": "ωB97M-V is 0.44 eV from CCSD(T) for this value, so the main value is unsure.", "ωB97M-V": 16.4, "PBE0-D3(BJ)": 16.24, "r²SCAN-D4": 16.02, "B2GP-PLYP-D3(BJ)": 16.63, "CCSD(T)": 16.85}, {"member": "e⁻ + BF3(py) → BF3⁺ + pyridine + 2 e⁻ (L = py, pyridine)", "note": "ωB97M-V is 0.42 eV from CCSD(T) for this value, so the main value is unsure.", "ωB97M-V": 16.22, "PBE0-D3(BJ)": 16.09, "r²SCAN-D4": 15.85, "B2GP-PLYP-D3(BJ)": 16.44, "CCSD(T)": 16.63}, {"member": "e⁻ + BF3(NCMe) → BF3⁺ + MeCN + 2 e⁻ (L = NCMe, acetonitrile)", "note": "ωB97M-V is 0.39 eV from CCSD(T) for this value, so the main value is unsure.", "ωB97M-V": 15.53, "PBE0-D3(BJ)": 15.4, "r²SCAN-D4": 15.15, "B2GP-PLYP-D3(BJ)": 15.75, "CCSD(T)": 15.91}, {"member": "e⁻ + BF3(OH2) → BF3⁺ + H2O + 2 e⁻ (L = OH2, aqua)", "note": "ωB97M-V is 0.37 eV from CCSD(T) for this value, so the main value is unsure.", "ωB97M-V": 15.54, "PBE0-D3(BJ)": 15.38, "r²SCAN-D4": 15.16, "B2GP-PLYP-D3(BJ)": 15.73, "CCSD(T)": 15.91}, {"member": "e⁻ + BF3(OMe2) → BF3⁺ + Me2O + 2 e⁻ (L = OMe2, dimethyl ether)", "note": "ωB97M-V is 0.42 eV from CCSD(T) for this value, so the main value is unsure.", "ωB97M-V": 15.82, "PBE0-D3(BJ)": 15.6, "r²SCAN-D4": 15.41, "B2GP-PLYP-D3(BJ)": 16.03, "CCSD(T)": 16.24}, {"member": "e⁻ + BF3(thf) → BF3⁺ + THF + 2 e⁻ (L = thf, tetrahydrofuran)", "note": "ωB97M-V is 0.41 eV from CCSD(T) for this value, so the main value is unsure.", "ωB97M-V": 15.95, "PBE0-D3(BJ)": 15.73, "r²SCAN-D4": 15.54, "B2GP-PLYP-D3(BJ)": 16.16, "CCSD(T)": 16.36}, {"member": "e⁻ + BF3(SMe2) → BF3⁺ + Me2S + 2 e⁻ (L = SMe2, dimethyl sulfide)", "note": "ωB97M-V is 0.36 eV from CCSD(T) for this value, so the main value is unsure.", "ωB97M-V": 15.63, "PBE0-D3(BJ)": 15.54, "r²SCAN-D4": 15.31, "B2GP-PLYP-D3(BJ)": 15.84, "CCSD(T)": 16.0}], "agreement": {"margin": 0.05, "all methods": {"on_each_member's_sign": {"agree": 9, "disagree": 0}, "on_each_pair's_order": {"agree": 33, "disagree": 1, "too_close_to_tell": 2}}, "PBE0-D3(BJ) against ωB97M-V": {"on_each_member's_sign": {"agree": 9, "disagree": 0}, "on_each_pair's_order": {"agree": 33, "disagree": 1, "too_close_to_tell": 2}, "mean_difference": -0.139, "mean_absolute_difference_as_percent_of_the_mean_size": 0.9, "mean_absolute_difference_in_changes_between_members_as_percent_of_their_mean_size": 19.7}, "r²SCAN-D4 against ωB97M-V": {"on_each_member's_sign": {"agree": 9, "disagree": 0}, "on_each_pair's_order": {"agree": 33, "disagree": 0, "too_close_to_tell": 3}, "mean_difference": -0.369, "mean_absolute_difference_as_percent_of_the_mean_size": 2.3, "mean_absolute_difference_in_changes_between_members_as_percent_of_their_mean_size": 11.9}, "B2GP-PLYP-D3(BJ) against ωB97M-V": {"on_each_member's_sign": {"agree": 9, "disagree": 0}, "on_each_pair's_order": {"agree": 33, "disagree": 0, "too_close_to_tell": 3}, "mean_difference": 0.218, "mean_absolute_difference_as_percent_of_the_mean_size": 1.4, "mean_absolute_difference_in_changes_between_members_as_percent_of_their_mean_size": 5.1}, "CCSD(T) against ωB97M-V": {"on_each_member's_sign": {"agree": 9, "disagree": 0}, "on_each_pair's_order": {"agree": 34, "disagree": 0, "too_close_to_tell": 2}, "mean_difference": 0.399, "mean_absolute_difference_as_percent_of_the_mean_size": 2.5, "mean_absolute_difference_in_changes_between_members_as_percent_of_their_mean_size": 8.6}}}, {"quantity": "the threshold at 0 K of dissociative attachment, with the electron on what remains, in eV", "methods_and_checks": ["A threshold is the least energy that an electron has to bring for the parts at rest, with no barrier or resonance calculated, and a negative one means that the step gives out energy. Single points in PySCF, in a triple-zeta basis with diffuse functions (quadruple zeta for CCSD(T)), on ωB97X-D3(BJ) structures, with a shared spin–orbit shift and, unless the value is vertical, zero-point energy. A member may never have been made. Each ion has the lowest form that any start reached. Other isomers weren't searched for, and may lie lower. Thresholds of attachment aren't checked against measurements."], "members": [{"member": "e⁻ + BF3(PMe3) → BF3⁻ + PMe3 (L = PMe3, trimethylphosphine)", "ωB97M-V": 1.23, "PBE0-D3(BJ)": 1.22, "r²SCAN-D4": 1.16, "B2GP-PLYP-D3(BJ)": 1.27, "CCSD(T)": 1.26}, {"member": "e⁻ + BF3(NH3) → BF3⁻ + NH3 (L = NH3, ammine)", "ωB97M-V": 1.41, "PBE0-D3(BJ)": 1.32, "r²SCAN-D4": 1.25, "B2GP-PLYP-D3(BJ)": 1.41, "CCSD(T)": 1.46}, {"member": "e⁻ + BF3(NHMe2) → BF3⁻ + HNMe2 (L = NHMe2, dimethylamine)", "ωB97M-V": 1.77, "PBE0-D3(BJ)": 1.62, "r²SCAN-D4": 1.6, "B2GP-PLYP-D3(BJ)": 1.77, "CCSD(T)": 1.86}, {"member": "e⁻ + BF3(py) → BF3⁻ + pyridine (L = py, pyridine)", "ωB97M-V": 1.58, "PBE0-D3(BJ)": 1.46, "r²SCAN-D4": 1.43, "B2GP-PLYP-D3(BJ)": 1.58, "CCSD(T)": 1.65}, {"member": "e⁻ + BF3(NCMe) → BF3⁻ + MeCN (L = NCMe, acetonitrile)", "ωB97M-V": 0.89, "PBE0-D3(BJ)": 0.78, "r²SCAN-D4": 0.74, "B2GP-PLYP-D3(BJ)": 0.89, "CCSD(T)": 0.93}, {"member": "e⁻ + BF3(OH2) → BF3⁻ + H2O (L = OH2, aqua)", "ωB97M-V": 0.91, "PBE0-D3(BJ)": 0.76, "r²SCAN-D4": 0.74, "B2GP-PLYP-D3(BJ)": 0.87, "CCSD(T)": 0.92}, {"member": "e⁻ + BF3(OMe2) → BF3⁻ + Me2O (L = OMe2, dimethyl ether)", "ωB97M-V": 1.18, "PBE0-D3(BJ)": 0.98, "r²SCAN-D4": 0.99, "B2GP-PLYP-D3(BJ)": 1.17, "CCSD(T)": 1.25}, {"member": "e⁻ + BF3(thf) → BF3⁻ + THF (L = thf, tetrahydrofuran)", "ωB97M-V": 1.32, "PBE0-D3(BJ)": 1.11, "r²SCAN-D4": 1.12, "B2GP-PLYP-D3(BJ)": 1.3, "CCSD(T)": 1.38}, {"member": "e⁻ + BF3(SMe2) → BF3⁻ + Me2S (L = SMe2, dimethyl sulfide)", "ωB97M-V": 1.0, "PBE0-D3(BJ)": 0.91, "r²SCAN-D4": 0.89, "B2GP-PLYP-D3(BJ)": 0.98, "CCSD(T)": 1.01}], "agreement": {"margin": 0.05, "all methods": {"on_each_member's_sign": {"agree": 9, "disagree": 0}, "on_each_pair's_order": {"agree": 33, "disagree": 1, "too_close_to_tell": 2}}, "PBE0-D3(BJ) against ωB97M-V": {"on_each_member's_sign": {"agree": 9, "disagree": 0}, "on_each_pair's_order": {"agree": 33, "disagree": 1, "too_close_to_tell": 2}, "mean_difference": -0.126, "mean_absolute_difference_as_percent_of_the_mean_size": 10.0, "mean_absolute_difference_in_changes_between_members_as_percent_of_their_mean_size": 19.9}, "r²SCAN-D4 against ωB97M-V": {"on_each_member's_sign": {"agree": 9, "disagree": 0}, "on_each_pair's_order": {"agree": 33, "disagree": 0, "too_close_to_tell": 3}, "mean_difference": -0.152, "mean_absolute_difference_as_percent_of_the_mean_size": 12.1, "mean_absolute_difference_in_changes_between_members_as_percent_of_their_mean_size": 12.6}, "B2GP-PLYP-D3(BJ) against ωB97M-V": {"on_each_member's_sign": {"agree": 9, "disagree": 0}, "on_each_pair's_order": {"agree": 33, "disagree": 0, "too_close_to_tell": 3}, "mean_difference": -0.00556, "mean_absolute_difference_as_percent_of_the_mean_size": 1.2, "mean_absolute_difference_in_changes_between_members_as_percent_of_their_mean_size": 6.6}, "CCSD(T) against ωB97M-V": {"on_each_member's_sign": {"agree": 9, "disagree": 0}, "on_each_pair's_order": {"agree": 34, "disagree": 0, "too_close_to_tell": 2}, "mean_difference": 0.0478, "mean_absolute_difference_as_percent_of_the_mean_size": 3.8, "mean_absolute_difference_in_changes_between_members_as_percent_of_their_mean_size": 9.2}}}]}